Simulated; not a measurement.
{"material": "amorphous SiO₂/largely crystalline HfO₂ with an oxide layer of 75% Dy and 25% Ti", "family": "dipole layers between amorphous silica and largely crystalline hafnia", "design": {"dopant": "Dy", "codopant": "Ti", "share": 25}, "added_cations_1e14_per_cm2": {"Dy": 5.44, "Ti": 1.81}, "method": "Learned potentials made this structure. NEP89 quenched the two films, and PET-MAD relaxed them, and then, with every mass set to 25 u, melted the middle of the stack at 5000 K, held it at 3200 K for 4.5 ps, cooled it to 1400 K in 9 ps and then to 100 K, and relaxed it. r²SCAN in our DFT code at 500 eV (PAW, Γ point, dipole correction) then relaxed it for up to 12 steps, towards 0.12 eV/Å. Atoms tagged 0 stayed where the potentials put them, and those tagged 2 moved as one body. The undoped stacks' and crystalline oxides' values were calculated beforehand in our DFT code, with the same PAW files. A threshold shift is the vacuum step of a blank, which is the same stack with a layer of HfO₂, less this stack's. The learned potential is poor for open 4f shells, so it melted Y in place of Dy, and only the DFT relaxation tells the two apart. There Dy is trivalent, with its 4f electrons held in the core, so their levels are left out of the gap.", "check_against_measurements": "This method missed its check: for six elements, differences between mean shifts were 0.32 V off, where 0.25 was allowed and predicting no change gives 0.44. That supports a large change's direction, and not its size. The other quantities are unchecked. Measured with Dy alone, in other stacks: about −0.25 V from a 1 nm cap, of which an unknown share reached the interface (Van Elshocht et al., Journal of Vacuum Science and Technology B 27, 209, 2009). Measured with Ti alone, in other stacks: about +0.25 V for 1 nm of its oxide (Maeng et al., Applied Physics Letters 96, 082905, 2010).", "limits": "There is no silicon channel, gate metal or fixed charge, and the layer was put at the interface by hand. The potentials have no explicit long-range electrostatics. PET-MAD's energies favour large dipoles more than r²SCAN's do, so it probably exaggerates differences between layers. The slab's free faces can set its gap. The melt's height is fixed by an assumed volume for each oxide, which the added thickness mostly repeats.", "note": "This is one small glass. Its step scatters from glass to glass by 0.6 to 1.2 V, depending on the layer, so only the mean of many is a prediction. A state's shares are as our DFT code divides it among the atoms, and another division would give other shares.", "caution": "Some of these results are doubtful; see the notes after them.", "zero_of_the_shifts": "The blank only adds HfO₂ to HfO₂, which should shift nothing, yet its vacuum step lies 0.26 ± 0.05 V from that of the stack with no layer, for an unknown cause. So the zero of these shifts is unsure by about that much, and those from the blank were mostly more negative than the measured ones. This layer's mean shift is negative from the blank and positive from the stack with no layer, so the calculation doesn't show which way it moves a threshold.", "threshold_shift_of_all_cells_V": {"mean": -0.188, "standard_error": 0.069, "cells": 127, "mean_from_the_stack_with_no_layer": 0.077}, "r2SCAN": {"vacuum_step_hafnia_less_silica_eV": -1.63, "slab_gap_eV": 3.442, "highest_filled_state_shares": {"O": 0.95, "Si": 0.03, "Hf": 0.0, "Dy": 0.02, "Ti": 0.0}, "lowest_empty_state_shares": {"O": 0.18, "Si": 0.0, "Hf": 0.03, "Dy": 0.01, "Ti": 0.77}, "threshold_shift_V": 0.247, "largest_force_left_eV_per_angstrom": 0.049, "dopants": {"Dy": {"effective_coordination_number": 5.32, "oxygen_bond_angstrom": 2.248, "share_of_its_oxygens_on_Si": 0.56, "share_of_its_oxygens_on_Hf": 0.48}, "Ti": {"effective_coordination_number": 4.5, "oxygen_bond_angstrom": 1.89, "share_of_its_oxygens_on_Si": 0.2, "share_of_its_oxygens_on_Hf": 0.7}}, "Si_O_Si_bridges": 38, "oxygens_on_one_Si": 19, "O_O_bonds": 0}, "structure_from_the_learned_potentials": {"cell_angstrom": [10.5, 10.5, 29.0], "elements": "O O O O O O O O Si O Si O O O Si O Si O O Si O Si O O Si Si Si O O O Si O O O Si O Si O O O Si O O O O O O O O Si Si Si Si O Si O O O O Si O O Si O Si O Si O O O Si Si Hf O O Hf Hf O O O O Hf O O O O O Hf O Hf O O O O Hf O O Hf O Hf O Hf O O O O O O Hf O O O O Hf Hf Hf O Hf O O Hf O O O Hf O Hf O O O Hf Hf O O Hf O Hf O O O Hf O Hf O Dy O Dy Dy O O Dy O O O O O O O Dy O O O Ti Dy Ti", "tags": "001010101101101100101000000111100101010101101000101000101111001110101011212122221212212111121121211212122211222212112122112122122122112111121211111111111111111111111", "positions_angstrom": [[5.346, 7.885, 5.524], [6.791, 5.822, 5.925], [6.786, 1.744, 10.196], [0.037, 2.566, 6.74], [5.959, 7.34, 10.095], [3.437, 4.273, 8.159], [8.231, 7.038, 11.617], [1.665, 0.792, 5.772], [4.984, 1.654, 15.573], [5.749, 3.019, 15.228], [1.586, 2.216, 6.534], [7.353, 5.121, 10.033], [1.092, 10.003, 10.388], [2.336, 8.826, 7.27], [7.451, 0.41, 9.582], [5.651, 3.024, 12.142], [7.77, 0.373, 6.373], [4.191, 5.452, 5.9], [8.986, 5.804, 13.994], [1.474, 7.513, 7.747], [4.25, 2.497, 9.772], [8.383, 5.905, 6.194], [7.542, 0.557, 7.968], [5.347, 9.317, 7.72], [9.937, 8.491, 5.984], [5.214, 8.133, 8.835], [2.143, 9.734, 5.909], [1.851, 3.578, 9.96], [5.256, 8.805, 12.401], [3.945, 8.935, 9.925], [10.306, 0.497, 10.864], [5.153, 6.782, 7.92], [8.458, 3.424, 8.059], [0.438, 4.01, 12.049], [2.932, 2.97, 8.974], [5.928, 0.438, 16.084], [5.375, 6.476, 6.323], [9.982, 4.449, 16.179], [8.534, 5.994, 7.819], [3.68, 1.433, 14.664], [9.028, 3.075, 6.561], [8.866, 2.754, 13.636], [9.93, 4.624, 9.712], [8.937, 9.77, 6.074], [2.374, 8.229, 11.888], [9.098, 7.178, 5.447], [3.725, 9.862, 5.468], [1.899, 6.135, 6.967], [8.89, 10.469, 10.214], [8.52, 4.809, 8.93], [5.092, 9.654, 11.103], [2.922, 4.879, 6.728], [5.168, 9.394, 6.092], [10.449, 7.977, 7.439], [9.72, 1.38, 13.879], [0.84, 8.941, 5.205], [6.35, 9.74, 10.011], [10.415, 2.001, 10.28], [10.232, 0.614, 12.488], [0.355, 3.56, 10.541], [6.382, 10.398, 5.659], [2.355, 1.893, 7.92], [2.151, 8.72, 10.415], [4.662, 0.654, 11.425], [2.766, 9.052, 16.358], [8.192, 1.866, 5.865], [5.331, 2.076, 10.92], [2.261, 3.598, 5.936], [1.744, 7.554, 9.349], [8.988, 4.465, 5.71], [8.711, 7.287, 13.171], [6.861, 6.339, 11.05], [3.878, 2.379, 23.37], [6.03, 7.954, 16.125], [2.589, 4.132, 23.74], [5.459, 7.625, 17.967], [1.213, 4.131, 22.27], [0.091, 9.382, 21.973], [7.87, 5.874, 21.779], [7.865, 9.376, 21.779], [1.883, 10.417, 16.214], [3.875, 9.379, 23.37], [9.239, 9.647, 17.861], [5.344, 5.88, 21.972], [5.029, 7.629, 23.791], [6.761, 4.143, 20.188], [2.617, 9.38, 21.787], [2.18, 1.895, 15.888], [1.42, 5.736, 18.01], [10.456, 4.108, 18.257], [9.172, 0.613, 20.013], [7.835, 7.628, 23.731], [6.64, 0.652, 20.079], [9.207, 7.718, 19.635], [1.212, 7.632, 22.272], [9.206, 4.172, 19.82], [2.584, 0.63, 23.741], [2.738, 9.198, 19.642], [1.529, 7.531, 20.17], [3.881, 5.879, 23.368], [1.425, 0.742, 20.156], [6.464, 4.131, 22.265], [1.802, 6.058, 14.488], [10.275, 7.632, 23.795], [5.031, 4.13, 23.792], [2.587, 7.632, 23.743], [3.927, 7.429, 19.422], [1.402, 4.062, 20.071], [9.123, 9.379, 23.363], [2.62, 5.883, 21.786], [0.093, 2.382, 21.974], [5.339, 9.382, 21.975], [3.801, 9.206, 17.648], [9.125, 2.38, 23.363], [5.509, 0.682, 18.247], [0.054, 0.645, 18.603], [5.027, 0.631, 23.794], [2.764, 2.415, 19.622], [7.834, 0.632, 23.728], [10.274, 0.63, 23.792], [10.355, 7.785, 17.939], [3.48, 8.64, 14.962], [7.836, 4.133, 23.74], [6.692, 7.67, 20.109], [6.456, 0.631, 22.262], [7.867, 2.388, 21.779], [7.999, 9.378, 19.687], [0.096, 5.882, 21.979], [10.278, 4.129, 23.794], [3.892, 0.663, 19.489], [1.21, 0.631, 22.27], [9.125, 5.878, 23.365], [1.488, 2.243, 17.981], [9.234, 5.835, 18.009], [6.459, 7.631, 22.262], [4.069, 6.038, 16.792], [2.697, 5.801, 19.667], [6.573, 9.405, 18.184], [3.83, 4.109, 19.14], [2.619, 2.377, 21.788], [7.898, 5.879, 19.676], [5.341, 2.382, 21.974], [7.964, 2.463, 19.677], [6.486, 5.925, 18.207], [1.537, 8.111, 13.814], [9.229, 7.599, 16.256], [6.957, 3.912, 13.574], [5.494, 4.176, 17.259], [0.633, 2.005, 14.587], [1.652, 7.808, 16.516], [7.805, 9.405, 15.877], [6.138, 5.861, 12.449], [6.582, 2.381, 18.162], [2.228, 3.968, 15.923], [9.426, 2.325, 18.126], [1.14, 9.358, 18.505], [10.075, 8.082, 13.191], [9.02, 0.337, 14.856], [5.415, 7.539, 14.062], [7.072, 5.108, 15.72], [7.554, 8.062, 14.016], [4.182, 1.998, 17.06], [2.357, 5.779, 16.245], [0.334, 4.276, 14.079], [8.692, 5.773, 15.996]]}, "structure_after_r2SCAN": {"cell_angstrom": [10.5, 10.5, 29.0], "elements": "O O O O O O O O Si O Si O O O Si O Si O O Si O Si O O Si Si Si O O O Si O O O Si O Si O O O Si O O O O O O O O Si Si Si Si O Si O O O O Si O O Si O Si O Si O O O Si Si Hf O O Hf Hf O O O O Hf O O O O O Hf O Hf O O O O Hf O O Hf O Hf O Hf O O O O O O Hf O O O O Hf Hf Hf O Hf O O Hf O O O Hf O Hf O O O Hf Hf O O Hf O Hf O O O Hf O Hf O Dy O Dy Dy O O Dy O O O O O O O Dy O O O Ti Dy Ti", "tags": "001010101101101100101000000111100101010101101000101000101111001110101011212122221212212111121121211212122211222212112122112122122122112111121211111111111111111111111", "positions_angstrom": [[5.346, 7.885, 5.524], [6.791, 5.822, 5.925], [6.764, 1.647, 10.227], [0.037, 2.566, 6.74], [5.875, 7.286, 10.094], [3.437, 4.273, 8.159], [8.154, 6.968, 11.464], [1.665, 0.792, 5.772], [4.804, 1.547, 15.254], [5.601, 2.917, 15.025], [1.586, 2.216, 6.534], [7.293, 5.038, 9.971], [1.09, 9.982, 10.259], [2.336, 8.826, 7.27], [7.422, 0.338, 9.561], [5.515, 2.975, 12.083], [7.77, 0.373, 6.373], [4.191, 5.452, 5.9], [8.868, 5.713, 13.791], [1.474, 7.513, 7.747], [4.252, 2.439, 9.707], [8.383, 5.905, 6.194], [7.542, 0.557, 7.968], [5.347, 9.317, 7.72], [9.937, 8.491, 5.984], [5.214, 8.133, 8.835], [2.143, 9.734, 5.909], [1.843, 3.553, 9.959], [5.218, 8.752, 12.373], [3.918, 8.905, 9.889], [10.286, 0.439, 10.719], [5.153, 6.782, 7.92], [8.458, 3.424, 8.059], [0.342, 3.794, 11.977], [2.932, 2.97, 8.974], [5.703, 0.302, 15.771], [5.375, 6.476, 6.323], [9.639, 4.288, 15.944], [8.534, 5.994, 7.819], [3.512, 1.397, 14.317], [9.028, 3.075, 6.561], [8.699, 2.638, 13.424], [9.932, 4.619, 9.695], [8.937, 9.77, 6.074], [2.346, 8.263, 11.844], [9.098, 7.178, 5.447], [3.725, 9.862, 5.468], [1.899, 6.135, 6.967], [8.866, 10.367, 10.135], [8.52, 4.809, 8.93], [5.052, 9.594, 11.08], [2.922, 4.879, 6.728], [5.168, 9.394, 6.092], [10.449, 7.977, 7.439], [9.56, 1.283, 13.684], [0.84, 8.941, 5.205], [6.314, 9.654, 9.976], [10.381, 1.929, 10.087], [10.19, 0.55, 12.334], [0.318, 3.469, 10.447], [6.382, 10.398, 5.659], [2.355, 1.893, 7.92], [2.146, 8.709, 10.356], [4.608, 0.589, 11.375], [2.658, 8.906, 16.107], [8.192, 1.866, 5.865], [5.282, 2.001, 10.876], [2.261, 3.598, 5.936], [1.747, 7.505, 9.34], [8.988, 4.465, 5.71], [8.607, 7.209, 13.01], [6.782, 6.255, 10.959], [3.515, 2.251, 23.021], [5.911, 7.781, 15.943], [2.226, 4.004, 23.391], [5.249, 7.482, 17.748], [0.85, 4.003, 21.921], [-0.272, 9.253, 21.624], [7.507, 5.746, 21.43], [7.502, 9.248, 21.43], [1.783, 10.229, 15.748], [3.512, 9.251, 23.022], [9.008, 9.511, 17.605], [4.981, 5.752, 21.623], [4.666, 7.501, 23.442], [6.425, 4.008, 19.843], [2.254, 9.251, 21.438], [2.018, 1.763, 15.593], [1.163, 5.574, 17.674], [10.169, 3.979, 17.964], [8.851, 0.508, 19.71], [7.472, 7.5, 23.382], [6.303, 0.518, 19.761], [8.897, 7.602, 19.363], [0.849, 7.504, 21.923], [8.891, 4.031, 19.52], [2.221, 0.501, 23.392], [2.476, 9.094, 19.322], [1.151, 7.398, 19.746], [3.518, 5.751, 23.019], [1.08, 0.66, 19.842], [6.101, 4.003, 21.916], [1.552, 6.039, 14.272], [9.912, 7.504, 23.446], [4.668, 4.002, 23.443], [2.224, 7.504, 23.394], [3.608, 7.312, 19.138], [1.08, 3.936, 19.732], [8.76, 9.251, 23.014], [2.257, 5.755, 21.437], [-0.27, 2.254, 21.625], [4.976, 9.253, 21.626], [3.652, 9.143, 17.405], [8.762, 2.252, 23.014], [5.218, 0.527, 17.926], [-0.26, 0.548, 18.293], [4.664, 0.502, 23.445], [2.455, 2.276, 19.3], [7.47, 0.504, 23.379], [9.91, 0.502, 23.443], [10.192, 7.664, 17.758], [3.421, 8.374, 14.79], [7.473, 4.005, 23.392], [6.355, 7.551, 19.745], [6.093, 0.503, 21.913], [7.504, 2.26, 21.43], [7.725, 9.272, 19.367], [-0.267, 5.754, 21.63], [9.915, 4.001, 23.445], [3.574, 0.537, 19.182], [0.847, 0.503, 21.921], [8.762, 5.75, 23.016], [1.234, 2.076, 17.634], [9.02, 5.73, 17.764], [6.096, 7.503, 21.913], [3.871, 5.913, 16.591], [2.413, 5.66, 19.322], [6.348, 9.31, 17.868], [3.52, 3.968, 18.823], [2.256, 2.249, 21.439], [7.639, 5.74, 19.361], [4.978, 2.253, 21.625], [7.648, 2.336, 19.346], [6.271, 5.768, 17.902], [1.371, 8.146, 13.69], [9.131, 7.487, 16.027], [6.876, 3.847, 13.434], [5.248, 4.044, 16.986], [0.423, 1.919, 14.43], [1.546, 7.684, 16.356], [7.627, 9.287, 15.656], [6.066, 5.763, 12.341], [6.303, 2.224, 17.837], [2.0, 3.872, 15.614], [9.139, 2.209, 17.82], [0.939, 9.332, 18.142], [9.937, 8.05, 13.014], [8.855, 0.217, 14.634], [5.294, 7.33, 13.911], [6.822, 5.098, 15.422], [7.432, 7.926, 13.87], [3.95, 1.862, 16.738], [2.17, 5.69, 15.971], [0.186, 4.194, 13.956], [8.466, 5.715, 15.765]]}, "notes_on_the_results": {"known_limit": "Where our DFT code holds a lanthanide's 4f shell in the core, it uses pslibrary's PAW files with an added f projector. That projector was set by agreement with VASP, so a repeat in VASP isn't wholly independent. "}, "run_times": ["melt and quench of 2 cells with the learned potential PET-MAD, 64 runs (165 atoms): 1,990 to 5,839 s each on 4 vCPUs (AMD EPYC, Intel Xeon).", "r²SCAN relaxation in our DFT code, 128 runs (165 atoms): 114 to 1,464 s each on 16 vCPUs (AMD EPYC, Intel Xeon).", "HSE06 single point in our DFT code, 4 runs (165 atoms): 517 to 882 s each on 16 vCPUs (AMD EPYC)."]}